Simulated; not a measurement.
{"formula": "YSb3Se6", "space_group": "P2_1/m", "property": "Bader charges", "method": {"name": "r²SCAN+rVV10, with Bader's analysis of the density", "program": "our DFT code", "known_error": "In our tests on over 100 crystals, our DFT code's and VASP's mean charges of an element differed by 0.01 e in the median, and by about 0.3 e at most, in perchlorates, where our DFT code's match a calculation with all the electrons."}, "notes": ["Sites are numbered by element in the order of the structure's list, and are given only where an element's atoms differ by 0.05 e or more.", "A Bader charge is not an oxidation state: in a salt it's usually smaller, and in an alloy it also counts how the atoms share the space.", "Our own script averages the atoms' charges, and gives any maximum of the density on a bond between two like atoms of a non-metal or metalloid to those atoms.", "The values leave out spin–orbit coupling.", "The remaining notes are on the crystal's structure and ground state.", "Without spin–orbit coupling, a narrow gap in r²SCAN+rVV10 of a compound of Sb, Te, Hg or Tl can be too wide as well as too narrow."], "values": {"mean_charges_e": {"Y": 1.94, "Sb": 1.01, "Se": -0.83}, "charges_of_unlike_sites_e": {"Se1": -0.64, "Se2": -0.74, "Se3": -0.68, "Se4": -0.93, "Se5": -0.9, "Se6": -1.09}, "mean_basin_volumes_Å3": {"Y": 15.2, "Sb": 25.1, "Se": 31.1}}, "structure": {"cell": {"a": 11.84, "b": 3.966, "c": 12.062, "beta": 101.63}, "sites": [["Y", "2e", 0.185, 0.25, 0.0266], ["Sb", "2e", 0.3383, 0.25, 0.4181], ["Sb", "2e", 0.5887, 0.25, 0.1595], ["Sb", "2e", 0.9723, 0.25, 0.7025], ["Se", "2e", 0.1207, 0.25, 0.452], ["Se", "2e", 0.2583, 0.25, 0.7934], ["Se", "2e", 0.6133, 0.25, 0.432], ["Se", "2e", 0.622, 0.25, 0.9529], ["Se", "2e", 0.7849, 0.25, 0.7837], ["Se", "2e", 0.9623, 0.25, 0.1083]], "relaxed_in": "r²SCAN+rVV10", "starting_structure": "a calculated one from the Alexandria database"}, "ground_state": {"method": "r²SCAN+rVV10", "program": "our DFT code", "energy_above_hull_meV_per_atom": 12, "magnetic_order": "none"}, "run_times": {"this_property": ["Our DFT code, r²SCAN+rVV10 single point with Bader charges (20 atoms, 72 k-points): 28 s on 16 vCPUs (AMD EPYC)."]}}